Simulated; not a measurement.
{"formula": "Sr4ZrTi3O12", "space_group": "Pmmm", "property": "phonon spectrum", "method": {"name": "harmonic phonons by finite displacements in r²SCAN", "program": "Our DFT code for the forces and phonopy 4.13 for the interpolation, with our own scripts for the force constants and sums", "known_error": "In our tests of r²SCAN, 11 of 136 crystals with a measured structure had an imaginary mode, and in 7 crystals whose lowest mode was at 20i to 73i cm⁻¹, VASP's lay within 9 cm⁻¹ of it."}, "notes": ["The force constants are from frozen waves at 8 distinct wavevectors, on a superlattice that is at least 7 Å across.", "The LO–TO splitting is from Born charges and ε∞ found by perturbation theory in our DFT code with r²SCAN.", "The zone's boundary is listed only where a wave doubles the cell.", "The dispersion's lines are in the reciprocal axes of the conventional cell, and run from Γ up to the wave that doubles the primitive cell. A point with * is interpolated, which is least sure for the lowest branches, and can make a real mode imaginary. At ζ = 0 the longitudinal modes have their shift for that direction. On a superlattice under 10 Å across, a low mode with * can be off by half or more, as one was in our test of HfVGe.", "A negative frequency is an imaginary one.", "Wavevectors q are in the reciprocal axes of the conventional cell.", "The remaining notes are on the crystal's structure and ground state.", "The gap in r²SCAN is typically 20 to 30% too narrow, by our tests."], "caution": "Some of these results are doubtful; see the notes after them.", "values": {"has_imaginary_modes": true, "most_imaginary_frequency_cm-1": -199, "most_imaginary_at": "Γ", "highest_frequency_cm-1": 932, "optical_frequencies_at_gamma_cm-1": [-199, -173, -103, -90, -90, -87, 59, 70, 81, 88, 96, 98, 100, 125, 127, 128, 134, 147, 150, 158, 161, 170, 174, 186, 206, 226, 233, 239, 239, 249, 249, 251, 261, 279, 298, 307, 317, 326, 332, 357, 428, 433, 453, 466, 467, 490, 491, 497, 511, 523, 537, 558, 576, 690, 781, 797, 835], "frequencies_at_zone_boundary_cm-1": {"q = (0, 0, 1/2)": [-193, -180, -102, -59, 22, 42, 56, 59, 64, 66, 73, 96, 96, 99, 99, 100, 113, 115, 123, 126, 143, 146, 160, 181, 183, 196, 204, 212, 215, 235, 246, 247, 252, 253, 260, 262, 281, 287, 302, 315, 362, 390, 403, 430, 438, 456, 465, 474, 487, 495, 498, 513, 522, 558, 576, 690, 764, 780, 810, 835], "q = (0, 1/2, 0)": [-180, -173, -109, -64, 63, 66, 94, 96, 96, 96, 99, 101, 102, 109, 124, 126, 126, 136, 137, 142, 150, 160, 166, 173, 182, 217, 221, 229, 233, 249, 258, 262, 262, 271, 273, 274, 276, 303, 304, 311, 317, 326, 345, 367, 445, 462, 466, 476, 489, 501, 510, 529, 531, 545, 554, 689, 754, 774, 797, 807], "q = (0, 1/2, 1/2)": [-177, -176, -109, -47, 57, 76, 94, 94, 95, 96, 97, 100, 105, 109, 130, 130, 131, 136, 156, 157, 173, 178, 180, 186, 197, 202, 209, 213, 217, 248, 252, 261, 261, 262, 265, 276, 284, 295, 297, 306, 310, 340, 343, 346, 463, 465, 469, 476, 496, 503, 515, 525, 527, 537, 551, 689, 761, 774, 794, 798], "q = (1/2, 0, 0)": [-133, -133, -113, 67, 89, 99, 100, 104, 106, 108, 110, 111, 117, 119, 120, 124, 125, 126, 140, 149, 152, 153, 158, 165, 167, 252, 255, 264, 279, 286, 287, 302, 312, 358, 367, 370, 370, 388, 389, 396, 419, 424, 426, 429, 430, 448, 465, 465, 479, 481, 492, 515, 528, 540, 560, 584, 746, 792, 810, 932], "q = (1/2, 0, 1/2)": [-128, -123, -52, 22, 45, 67, 81, 92, 96, 101, 103, 108, 110, 111, 116, 119, 123, 132, 144, 171, 184, 186, 195, 201, 203, 209, 216, 217, 285, 291, 302, 319, 347, 348, 350, 363, 378, 380, 384, 404, 406, 425, 428, 437, 437, 444, 447, 465, 483, 491, 491, 512, 527, 540, 560, 594, 740, 792, 810, 932], "q = (1/2, 1/2, 0)": [-124, -107, 67, 85, 88, 90, 93, 98, 102, 102, 104, 109, 113, 116, 116, 131, 131, 132, 135, 144, 152, 153, 238, 243, 248, 251, 265, 272, 281, 294, 297, 315, 322, 323, 354, 365, 369, 374, 394, 397, 426, 446, 448, 457, 457, 457, 463, 464, 465, 474, 479, 480, 506, 536, 540, 643, 777, 789, 792, 928], "q = (1/2, 1/2, 1/2)": [-122, -104, 66, 71, 88, 89, 90, 95, 98, 102, 102, 102, 108, 114, 117, 118, 167, 184, 185, 192, 198, 199, 201, 204, 204, 205, 209, 212, 291, 307, 309, 325, 334, 336, 344, 349, 395, 399, 406, 412, 414, 422, 438, 455, 461, 461, 462, 462, 470, 476, 477, 479, 511, 534, 535, 643, 777, 786, 795, 928]}, "dispersion_cm-1": {"(ζ, 0, 0)": {"ζ = 0": [-173, -111, -90, -90, -87, 0, 0, 0, 59, 70, 81, 84, 96, 98, 100, 125, 127, 128, 133, 147, 150, 155, 158, 170, 174, 186, 206, 226, 233, 239, 239, 244, 249, 251, 261, 279, 298, 307, 317, 326, 332, 357, 427, 433, 449, 453, 466, 467, 490, 491, 511, 523, 537, 558, 571, 576, 781, 797, 805, 835], "ζ = 1/4*": [-102, -85, -74, 49, 69, 83, 92, 95, 96, 97, 107, 110, 110, 121, 125, 126, 137, 138, 147, 156, 157, 166, 167, 169, 179, 203, 237, 241, 249, 255, 265, 270, 273, 285, 307, 310, 328, 343, 352, 367, 370, 371, 430, 441, 445, 459, 465, 474, 480, 485, 498, 510, 531, 550, 568, 580, 762, 791, 801, 887], "ζ = 1/2": [-133, -133, -113, 67, 89, 99, 100, 104, 106, 108, 110, 111, 117, 119, 120, 124, 125, 126, 140, 149, 152, 153, 158, 165, 167, 252, 255, 264, 279, 286, 287, 302, 312, 358, 367, 370, 370, 388, 389, 396, 419, 424, 426, 429, 430, 448, 465, 465, 479, 481, 492, 515, 528, 540, 560, 584, 746, 792, 810, 932]}, "(0, ζ, 0)": {"ζ = 0": [-199, -173, -103, -90, -87, 0, 0, 0, 41, 59, 81, 88, 96, 97, 100, 125, 126, 128, 134, 136, 150, 151, 158, 161, 174, 186, 206, 226, 233, 239, 239, 248, 249, 249, 261, 279, 291, 307, 317, 326, 332, 357, 428, 433, 440, 453, 466, 473, 490, 491, 497, 511, 535, 537, 576, 690, 777, 781, 797, 835], "ζ = 1/4*": [-187, -176, -105, -60, 53, 60, 61, 66, 79, 91, 96, 98, 98, 99, 104, 124, 125, 131, 140, 152, 155, 156, 165, 181, 182, 208, 217, 218, 224, 227, 249, 254, 259, 260, 264, 272, 279, 287, 305, 306, 320, 336, 404, 419, 443, 444, 464, 483, 490, 507, 509, 513, 524, 541, 563, 690, 767, 785, 788, 825], "ζ = 1/2": [-180, -173, -109, -64, 63, 66, 94, 96, 96, 96, 99, 101, 102, 109, 124, 126, 126, 136, 137, 142, 150, 160, 166, 173, 182, 217, 221, 229, 233, 249, 258, 262, 262, 271, 273, 274, 276, 303, 304, 311, 317, 326, 345, 367, 445, 462, 466, 476, 489, 501, 510, 529, 531, 545, 554, 689, 754, 774, 797, 807]}, "(0, 0, ζ)": {"ζ = 0": [-199, -173, -103, -90, -90, 0, 0, 0, 42, 70, 81, 88, 96, 98, 100, 124, 127, 128, 134, 146, 147, 150, 161, 166, 170, 174, 206, 226, 233, 239, 239, 249, 249, 251, 256, 279, 298, 307, 311, 317, 332, 357, 402, 428, 453, 466, 467, 469, 490, 491, 497, 511, 523, 558, 576, 690, 763, 781, 809, 835], "ζ = 1/4*": [-197, -176, -103, -79, -68, 34, 35, 41, 61, 67, 83, 84, 96, 98, 98, 112, 123, 125, 131, 133, 146, 147, 155, 170, 182, 189, 208, 210, 225, 241, 242, 249, 250, 252, 260, 274, 283, 294, 305, 316, 350, 375, 403, 429, 445, 462, 465, 473, 488, 494, 497, 512, 522, 558, 576, 690, 763, 780, 810, 835], "ζ = 1/2": [-193, -180, -102, -59, 22, 42, 56, 59, 64, 66, 73, 96, 96, 99, 99, 100, 113, 115, 123, 126, 143, 146, 160, 181, 183, 196, 204, 212, 215, 235, 246, 247, 252, 253, 260, 262, 281, 287, 302, 315, 362, 390, 403, 430, 438, 456, 465, 474, 487, 495, 498, 513, 522, 558, 576, 690, 764, 780, 810, 835]}}, "density_of_states": {"bin_width_cm-1": 50, "percent_of_modes": [1, 11, 14, 10, 9, 7, 7, 6, 5, 10, 6, 2, 1, 1, 0, 4, 1, 1, 1], "percent_imaginary": 4.7}, "mean_frequency_cm-1": null, "zero_point_energy_meV_per_atom": null, "vibrational_entropy_J_per_K_mol_atoms": null, "isochoric_heat_capacity_J_per_K_mol_atoms": null}, "structure": {"cell": {"a": 3.988, "b": 5.601, "c": 11.208}, "sites": [["Sr", "1a", 0, 0, 0], ["Sr", "1c", 0, 0, 0.5], ["Sr", "2r", 0, 0.5, 0.2606], ["Zr", "1f", 0.5, 0.5, 0], ["Ti", "1h", 0.5, 0.5, 0.5], ["Ti", "2s", 0.5, 0, 0.2549], ["O", "1e", 0, 0.5, 0], ["O", "1g", 0, 0.5, 0.5], ["O", "2q", 0, 0, 0.2584], ["O", "4v", 0.5, 0.2395, 0.1314], ["O", "4v", 0.5, 0.2527, 0.3773]], "relaxed_in": "r²SCAN", "starting_structure": "a calculated one from the Materials Project"}, "ground_state": {"method": "r²SCAN", "program": "our DFT code", "energy_above_hull_meV_per_atom": 26, "magnetic_order": "none"}, "notes_on_the_results": {"notes": ["There are imaginary modes at 8 of the 8 wavevectors that were calculated. The lowest calculated mode is 199i cm⁻¹ at Γ. It has 49% of its kinetic energy on O and 49% on Ti, and moves the atoms mostly along a. So the crystal would distort at 0 K, unless zero-point motion prevents it. Heat can make such a structure stable, which harmonic phonons can't show.", "The optical frequencies at Γ are without the shift of the longitudinal modes, which takes none above the highest.", "The sums over the modes don't count as values, since they need every mode to be real. With every imaginary mode, which is 4.7% of all, taken as a real one of the same size, the sums over the zone give a mean frequency of 304 cm⁻¹, a zero-point energy of 56.4 meV per atom, and at 298 K an entropy of 24.3 and a heat capacity of 20.3 J/(K·mol of atoms). The lowest gap in the spectrum runs from 690 to 740 cm⁻¹."]}, "run_times": {"this_property": ["Our DFT code, r²SCAN single point (20 atoms, 96 k-points): 23 s on 4 vCPUs (AMD EPYC).", "Our DFT code, r²SCAN single point, 97 runs: from 13 s (20 atoms, 96 k-points) to 50 s (40 atoms, 48 k-points) on 16 vCPUs (AMD EPYC), summing to 47 min.", "Our DFT code, r²SCAN DFPT permittivity and Born charges with their ground state (20 atoms, 60 k-points, further k-points of its own for the field's response): 33 s on 16 vCPUs (AMD EPYC).", "phonopy, phonon spectrum and thermal properties from given force constants (20 atoms): 5 s on 4 vCPUs (AMD EPYC).", "phonopy, phonon density of states from given force constants (20 atoms): 3 s on 4 vCPUs (AMD EPYC).", "phonopy, phonon dispersion from given force constants (20 atoms): 2 s on 4 vCPUs (AMD EPYC).", "Together these used 13 vCPU-hours."]}}